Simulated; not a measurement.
{"formula": "TlAl(BO3)2", "space_group": "R-3", "property": "orbital make-up of the electronic states", "method": {"name": "r²SCAN, with Löwdin's projections of the states", "program": "our DFT code", "known_error": "In our tests on 61 crystals, our DFT code and VASP agreed within 0.05 eV on a centre and 1 point on a share nine times in ten, but another choice of orbitals often changes a share by 10 to 60% of itself, and typically moves a centre by 0.1 eV, or by 0.3 for an early metal's d and 0.7 for a metal's p."}, "notes": ["Our DFT code projects the states on free atoms' orbitals, made orthogonal by Löwdin's method, and our own script averages over energy, so counts and shares are approximate.", "A shell's centre is the mean energy of the middle 80% of its filled states, over all its element's atoms, and its marks are the means around their 10% and 90% points. Its count includes its share of the bonds, so a formally empty shell has one too.", "What a shell has below the lowest energy that is counted, as in the 2s bands of N, O and F, is left out, so its count can be short.", "Energies are from the valence-band top, and states are counted down to −12 eV, or −17 for Tl 6s. A shell may have gaps between its marks, so its centre is a mean and needn't be a level. Weight in a distant band can pull a mark far out, and the centre too.", "The shares of the highest filled and the lowest empty state are means over any states that are degenerate with them. Those within 0.3 eV can differ, since a flatter band nearby can outweigh that state.", "The rest of the states lies in shells that aren't named, such as most elements' outer s, or in no orbital, as between the atoms.", "These states are calculated without spin–orbit coupling, which would split Tl 6p.", "The remaining notes are on the crystal's structure and ground state.", "The gap in r²SCAN is typically 20 to 30% too narrow, by our tests."], "structure": {"cell": {"a": 4.713, "c": 14.923}, "sites": [["Tl", "3a", 0, 0, 0], ["Al", "3b", 0, 0, 0.5], ["B", "6c", 0, 0, 0.24], ["O", "18f", 0.0228, 0.3986, 0.9082]], "relaxed_in": "r²SCAN", "starting_structure": "a calculated one from the Alexandria database"}, "values": {"filled_shells": {"Tl 6s": {"electrons_per_atom": 0.8, "centre_eV": -5.47, "lower_mark_eV": -6.8, "upper_mark_eV": -2.4}, "Tl 6p": {"electrons_per_atom": 0.7, "centre_eV": -3.38, "lower_mark_eV": -5.7, "upper_mark_eV": -1.3}, "Al 3p": {"electrons_per_atom": 0.7, "centre_eV": -4.64, "lower_mark_eV": -6.5, "upper_mark_eV": -1.8}, "B 2p": {"electrons_per_atom": 1.0, "centre_eV": -4.5, "lower_mark_eV": -6.5, "upper_mark_eV": -2.0}, "O 2p": {"electrons_per_atom": 5.0, "centre_eV": -2.84, "lower_mark_eV": -6.3, "upper_mark_eV": -0.5}}, "shares_within_0.3_eV_of_the_valence_band_top_percent": {"O 2p": 95, "B 2p": 1, "the rest": 3}, "shares_within_0.3_eV_of_the_conduction_band_bottom_percent": {"Tl 6s": 45, "O 2p": 30, "B 2p": 2, "Al 3p": 1, "Tl 6p": 1, "the rest": 21}, "shares_of_the_highest_filled_state_percent": {"O 2p": 95, "Al 3p": 1, "B 2p": 1, "the rest": 3}, "shares_of_the_lowest_empty_state_percent": {"Tl 6s": 45, "O 2p": 28, "the rest": 27}}, "ground_state": {"method": "r²SCAN", "program": "our DFT code", "energy_above_hull_meV_per_atom": 0, "magnetic_order": "none"}, "run_times": {"this_property": ["Our DFT code, r²SCAN single point with density of states (10 atoms, 7×7×7 k-mesh, 14×14×14 k-mesh for the density of states): 5 s on 16 vCPUs (AMD EPYC)."]}}